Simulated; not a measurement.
{"formula": "AlSe", "space_group": "C2/m", "property": "spin–orbit splittings at the band edges", "method": {"name": "r²SCAN with spin–orbit coupling", "program": "dft", "known_error": "In our tests on 11 semiconductors with no atom heavier than tellurium, r²SCAN's split-off energies were typically 5% under the measured ones (in Carrier and Wei, arXiv:cond-mat/0403409), while its gaps are usually too narrow, and its spin splittings have had only one test against measurement (Sakano et al., arXiv:1205.3005)."}, "notes": ["The bands, and so the gap, were made self-consistent with spin–orbit coupling, with no atom moved.", "The crystal has an inversion, which with time reversal keeps every level twofold, so no band's spins are split.", "Coordinates of k are in the reciprocal axes of the conventional cell.", "The remaining notes are on the crystal's structure and ground state.", "The gap in r²SCAN+rVV10 is typically 20 to 30% too narrow, by our tests."], "caution": "The crystal's structure or ground state is in some doubt; see the notes after the results.", "values": {"r²SCAN_gap_without_the_coupling_eV": 1.57, "r²SCAN_gap_with_the_coupling_eV": 1.56, "valence_top_at": "zone-boundary point k = (1, 0, 0)", "conduction_bottom_at": "near k = (0.04, 0, 0.24)", "valence_spin_splitting_meV": 0, "valence_spin_splitting_coefficient_α_eV_Å": 0, "conduction_spin_splitting_meV": 0, "conduction_spin_splitting_coefficient_α_eV_Å": 0}, "structure": {"cell": {"a": 10.19, "b": 3.758, "c": 5.689, "beta": 105.99}, "sites": [["Al", "4i", 0.1154, 0, 0.4487], ["Se", "4i", 0.33, 0, 0.7854]], "relaxed_in": "r²SCAN+rVV10", "starting_structure": "a calculated one from the Alexandria database"}, "ground_state": {"method": "r²SCAN+rVV10", "program": "dft", "energy_above_hull_meV_per_atom": 71, "magnetic_order": "none"}, "notes_on_the_results": {"notes": ["Without the coupling, neither edge is a threefold level that lies clear of the other bands, so no split-off energy is given.", "The remaining notes are on the crystal's structure and ground state.", "The crystal's relaxation moved far from the starting structure.", "Another structure of this formula, one built by analogy with a form of GaSe, in space group R3m, lies 59 meV per atom below the crystal."]}, "run_times": {"this_property": ["r²SCAN single point, 2 runs (4 atoms): 5 s (100 k-points) and 7 s (392 k-points) on 4 vCPUs (AMD EPYC).", "r²SCAN single point with band energies, 2 runs (4 atoms, 100 k-points): 6 s (bands at 16 k-points) and 7 s (bands at 165 k-points) on 4 vCPUs (AMD EPYC).", "r²SCAN+SOC single point with band energies (4 atoms, 100 k-points, with a search for the band edges over many further k-points): 6 s on 16 vCPUs (AMD EPYC).", "Together these used 3.3 vCPU-minutes."]}}